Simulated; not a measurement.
{"formula": "Cs3Pb2I4Cl3", "space_group": "Imm2", "property": "electric field gradients and quadrupole couplings", "method": {"name": "r²SCAN+rVV10", "program": "dft", "known_error": "In our tests on 74 crystals, 83 quadrupole couplings of various elements lay typically 10% from the measured ones, and within 25% four times in five, though small ones can be far off."}, "notes": ["The gradients are for atoms at rest. Vzz is the tensor's principal value of largest size. A coupling is the size of eQVzz/h, for the isotope's tabulated quadrupole moment Q (Stone, IAEA, INDC(NDS)-0833, 2021). A site's number counts its element's sites in the structure's order.", "Spin–orbit coupling is left out, which can move the gradients at and beside Pb and I. In our tests it moved some heavy elements' by next to nothing, and Bi's in Bi₂Se₃ by over half.", "We haven't compared a gradient at Pb with measurement, so the known error doesn't cover it.", "The remaining notes are on the crystal's structure and ground state.", "Without spin–orbit coupling, the gap in r²SCAN+rVV10 of a halide of Tl or Pb is typically about 10% too narrow.", "With spin–orbit coupling a gap in r²SCAN+rVV10 is usually too narrow, so it needn't be nearer the real one than the gap without."], "caution": "Some of these results are doubtful; see the notes after them.", "structure": {"cell": {"a": 5.658, "b": 30.356, "c": 6.269}, "sites": [["Cs", "2a", 0, 0, 0], ["Cs", "4d", 0, 0.176, 0.1373], ["Pb", "4d", 0, 0.4047, 0.1419], ["I", "4d", 0, 0.3007, 0.1384], ["I", "4d", 0, 0.4136, 0.645], ["Cl", "2b", 0, 0.5, 0.1559], ["Cl", "4d", 0, 0.0973, 0.6666]], "relaxed_in": "r²SCAN+rVV10", "starting_structure": "a calculated one from the Alexandria database"}, "values": {"sites": {"Cs1": {"Vzz_1e21_V_per_m2": -2.66, "asymmetry": 0.95, "isotope": "133Cs", "quadrupole_coupling_size_MHz": 0.22, "highest_NQR_line_MHz": 0.043}, "Cs2": {"Vzz_1e21_V_per_m2": -2.39, "asymmetry": 0.18, "isotope": "133Cs", "quadrupole_coupling_size_MHz": 0.198, "highest_NQR_line_MHz": 0.042}, "Pb": {"Vzz_1e21_V_per_m2": 7.92, "asymmetry": 0.12}, "I1": {"Vzz_1e21_V_per_m2": 17.2, "asymmetry": 0.29, "isotope": "127I", "quadrupole_coupling_size_MHz": 287, "highest_NQR_line_MHz": 84.6}, "I2": {"Vzz_1e21_V_per_m2": 28.4, "asymmetry": 0.07, "isotope": "127I", "quadrupole_coupling_size_MHz": 473, "highest_NQR_line_MHz": 142}, "Cl1": {"Vzz_1e21_V_per_m2": 8.71, "asymmetry": 0.18, "Vzz_axis": "along b (towards a neighbouring Pb)", "isotope": "35Cl", "quadrupole_coupling_size_MHz": 17.2, "highest_NQR_line_MHz": 8.65}, "Cl2": {"Vzz_1e21_V_per_m2": 8.9, "asymmetry": 0.14, "Vzz_axis": "along a (towards a neighbouring Pb)", "isotope": "35Cl", "quadrupole_coupling_size_MHz": 17.6, "highest_NQR_line_MHz": 8.82}}}, "ground_state": {"method": "r²SCAN+rVV10", "program": "dft", "energy_above_hull_meV_per_atom": 41, "magnetic_order": "none"}, "notes_on_the_results": {"notes": ["By Löwdin's projections, Cl1's p orbital along the axis of Vzz holds 1.71 electrons, and the two across it 1.90 each on average; Cl2's p orbital along the axis of Vzz holds 1.70 electrons, and the two across it 1.90 each on average. These counts move charge from anions to cations, so they compare only between sites with like neighbours, and to about 0.03 electron. In our tests an imbalance of under 0.2 electron followed the gradient poorly.", "Where the asymmetry is near 1, Vzz's sign and axis say little."]}, "run_times": {"this_property": ["r²SCAN+rVV10 single point with electric field gradients (12 atoms, 80 k-points): 85 s on 4 vCPUs (Intel Xeon).", "r²SCAN+rVV10 single point (12 atoms, 80 k-points): 2.0 min on 4 vCPUs (Intel Xeon).", "Together these used 14 vCPU-minutes."]}}